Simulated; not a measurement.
{"formula": "AgBiGeTe3", "space_group": "P2_1/m", "property": "Bader charges", "method": {"name": "r²SCAN+rVV10, with Bader's analysis of the density", "program": "our DFT code", "known_error": "In our tests on over 100 crystals, our DFT code's and VASP's mean charges of an element differed by 0.01 e in the median, and by about 0.3 e at most, in perchlorates, where our DFT code's match a calculation with all the electrons."}, "notes": ["Sites are numbered by element in the order of the structure's list, and are given only where an element's atoms differ by 0.05 e or more.", "A Bader charge is not an oxidation state: in a salt it's usually smaller, and in an alloy it also counts how the atoms share the space.", "Our own script averages the atoms' charges, and gives any maximum of the density on a bond between two like atoms of a non-metal or metalloid to those atoms.", "Electrons between the atoms, as in an electride, count as an atom's unless the density has a maximum there.", "The values leave out spin–orbit coupling.", "The remaining notes are on the crystal's structure and ground state.", "r²SCAN+rVV10 puts Cu's and Ag's filled d levels too high, so such a compound's gap is typically 0.6 to 1.1 eV too narrow, and can close."], "caution": "The crystal's structure or ground state is in some doubt; see the notes after the results.", "values": {"mean_charges_e": {"Ag": 0.11, "Bi": 0.76, "Ge": 0.42, "Te": -0.43}, "charges_of_unlike_sites_e": {"Te1": -0.46, "Te2": -0.43, "Te3": -0.4}, "mean_basin_volumes_Å3": {"Ag": 20.3, "Bi": 27.4, "Ge": 20.5, "Te": 34.8}}, "structure": {"cell": {"a": 8.712, "b": 4.192, "c": 9.696, "beta": 103.05}, "sites": [["Ag", "2e", 0.0725, 0.25, 0.087], ["Bi", "2e", 0.2142, 0.25, 0.7591], ["Ge", "2e", 0.6834, 0.25, 0.6228], ["Te", "2e", 0.1022, 0.25, 0.3791], ["Te", "2e", 0.5657, 0.25, 0.3314], ["Te", "2e", 0.7305, 0.25, 0.9908]], "relaxed_in": "r²SCAN+rVV10", "starting_structure": "a calculated one from the Alexandria database"}, "ground_state": {"method": "r²SCAN+rVV10", "program": "our DFT code", "energy_above_hull_meV_per_atom": 91, "magnetic_order": "none"}, "notes_on_the_results": {"notes": ["The remaining notes are on the crystal's structure and ground state.", "Another structure of this formula, one from the Materials Project in space group Imm2, lies 28 meV per atom below the crystal.", "Spin–orbit coupling takes the ground state's density of states at the Fermi level from 0.05 to 0.26 per eV per atom."]}, "run_times": {"this_property": ["Our DFT code, r²SCAN+rVV10 single point with Bader charges (12 atoms, 120 k-points): 17 s on 16 vCPUs (Intel Xeon)."]}}